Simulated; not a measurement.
{"reaction": "Ti(NMe2)3(OiPr) → Ti(NMe2)3 + OiPr", "what": "Loss of OiPr from tris(dimethylamido)(isopropoxo)titanium as a radical, in the gas", "ligands": {"NMe2": "dimethylamido", "OiPr": "isopropoxo"}, "about": "Each species is calculated as one uncharged molecule in vacuum, in its lowest form found, whatever its form in a real solid, liquid or vapour. Molecules are chosen to fill series, and some have never been made.", "series": ["Loss of OiPr from M(NMe2)3(OiPr) as a radical, in the gas", "Loss of X from Ti(NMe2)3X as a radical, in the gas", "Loss of OiPr from Ti(OiPr)Z3 as a radical, in the gas", "Loss of OiPr from Ti(OiPr)ₙ(NMe2)₄₋ₙ as a radical, in the gas"], "method": {"program": "The DFT code, in Gaussian basis sets, with all electrons and scalar relativity (X2C).", "structures": "Shapes, conformers and spins were searched with the learned potential OrbMol-v2. The lowest few of each spin were then relaxed in PBE0-D3(BJ), which also gave the harmonic vibrations. That used x2c-TZVPPall on C and H, and the energies' basis on other atoms.", "energies": "Single points on those structures, each with a search for lower electronic states, in x2c-TZVPPall (quadruple zeta from K on) with added diffuse functions, and with no counterpoise correction. Open shells are unrestricted, and so is a singlet where that lowers it. Each species has the spin that is lowest in ωB97M-V, which is the main method. ωB97M(2) is a double hybrid. Its second-order term can fail badly for a partly filled d shell, above all in the first row.", "CCSD(T)": "On restricted Hartree–Fock orbitals, in x2c-TZVPPall, plus MP2's change on going to x2c-QZVPPall with added diffuse functions. Hf to Hg instead have cc-pwCVTZ-PP and cc-pwCVQZ-PP, with core potentials. The valence is correlated, with any shells just under it, and the rest is frozen. It isn't extrapolated to a complete basis.", "thermal_terms": "An ideal gas at 1 bar, of rigid rotors with PBE0-D3(BJ)'s unscaled harmonic vibrations. The entropy of modes under about 100 cm⁻¹ is damped by Grimme's formula. Only one conformer counts, so entropies and free energies of floppy molecules are rough. All the methods share these terms, and the spin–orbit shift.", "charges_and_bond_orders": "Intrinsic charges and spin populations come from the DFT code's own form of intrinsic atomic orbitals, and bond orders are Wiberg–Mayer indices in similar orbitals.", "spin_orbit_coupling": "Only degenerate radicals' first-order lowering is counted, from their PBE0 orbitals, or for a free atom from the DFT code's built-in PBE atom."}, "check_against_measurements": "This reaction counts as unchecked, as the check had too few cases like it. On 30 measured transition metals' bond enthalpies (nearly all to F, Cl or methyl, and none of them to Zr or Hf), ωB97M-V is off by a mean of 18 kJ/mol (4.8%), and passes the marks that were set beforehand.", "check_of_the_search": "Of 139 random reactions that were searched again, with 2.5 times the effort and other random starts, 0 of 263 species and 2 of 32 saddles came out over 4 kJ/mol lower. The largest fall in a barrier was 41 kJ/mol (13%). The reaction enthalpies moved by a mean of 0.1 kJ/mol (0.04%). That leaves out 1 whose repeat hadn't ended.", "doubts": ["Some of these results are doubtful; see the notes after them."], "products_less_reactants": {"enthalpy_at_298_K_kJ_per_mol": {"ωB97M-V": 431.5, "PBE0-D3(BJ)": 427.4, "r²SCAN-D4": 442.1, "ωB97M(2)": 457.9, "CCSD(T)": 468.2}, "agreement": "The 5 values agree on its sign. They span 41 kJ/mol, or 9% of ωB97M-V's.", "its_parts_kJ_per_mol": {"ωB97M-V electronic energy": 442.2, "spin–orbit shift": 0.0, "PBE0-D3(BJ) zero-point energy": -10.8, "heating to 298 K": 0.1}, "PBE0-D3(BJ)_entropy_at_298_K_J_per_mol_K": 178, "ωB97M-V_Gibbs_energy_at_1_bar_kJ_per_mol": {"298 K": 378, "500 K": 339, "700 K": 301}, "D3(BJ)_dispersion's_part_of_PBE0's_value_kJ_per_mol": 22.5}, "the_broken_bond_in_PBE0-D3(BJ)": {"ligand": "OiPr", "distances_Å": {"Ti–O": 1.805}, "bond_order": 0.92, "relaxed_force_constant_N_per_m": 329, "ligand's_intrinsic_charge_e": -0.41, "ligand's_Bader_charge_e": -0.62, "electronic_energy_to_part_the_unrelaxed_fragments_kJ_per_mol": 478, "their_relaxation_afterwards_kJ_per_mol": {"the rest": -35, "the ligand": -4}}, "ceilings_on_the_rate": {"method": "A rough ceiling, as no path was searched: the equilibrium constant, times the rate at which the two products would rejoin if every collision of hard spheres 5 Å across did so, and at most kT/h. A barrier to rejoining, a change of spin or the need to line up makes the real rate lower, perhaps by powers of ten. It's the forward rate alone, in the high-pressure limit, so a small molecule at a reactor's pressure can be far slower, and a surface far faster. The rates aren't checked against measurements, and an error of 10 kJ/mol changes one 8-fold at 300 °C. The methods share their entropies, whose error can be tenfold too, and isn't in the spread.", "200 °C": {"log10_of_the_rate_per_s": {"ωB97M-V": -28.3, "PBE0-D3(BJ)": -27.8, "r²SCAN-D4": -29.5, "ωB97M(2)": -31.2, "CCSD(T)": -32.3}, "spread_across_methods_in_powers_of_ten": 4.5, "in_ωB97M-V": {"set_by": "the products' parting", "ΔH_kJ_per_mol": 430, "log10_of_the_prefactor_of_exp(−ΔH/RT)_per_s": 19.2}}, "300 °C": {"log10_of_the_rate_per_s": {"ωB97M-V": -19.9, "PBE0-D3(BJ)": -19.6, "r²SCAN-D4": -20.9, "ωB97M(2)": -22.3, "CCSD(T)": -23.3}, "spread_across_methods_in_powers_of_ten": 3.7, "in_ωB97M-V": {"set_by": "the products' parting", "ΔH_kJ_per_mol": 429, "log10_of_the_prefactor_of_exp(−ΔH/RT)_per_s": 19.1}}, "400 °C": {"log10_of_the_rate_per_s": {"ωB97M-V": -14.0, "PBE0-D3(BJ)": -13.7, "r²SCAN-D4": -14.9, "ωB97M(2)": -16.1, "CCSD(T)": -16.9}, "spread_across_methods_in_powers_of_ten": 3.2, "in_ωB97M-V": {"set_by": "the products' parting", "ΔH_kJ_per_mol": 428, "log10_of_the_prefactor_of_exp(−ΔH/RT)_per_s": 19.1}}}, "species": [{"species": "Ti(NMe2)3(OiPr)", "name": "tris(dimethylamido)(isopropoxo)titanium", "formula": "C9H25N3OTi", "spin": "singlet", "starts_relaxed": {"by the learned potential": 40, "by DFT, until clearly higher": 2}, "in_PBE0-D3(BJ)": {"bonds_to_the_centre": [{"ligand": "NMe2", "count": 3, "distances_Å": {"Ti–N": 1.899}, "bond_order": 0.96, "relaxed_force_constant_N_per_m": 307, "ligand's_intrinsic_charge_e": -0.32}, {"ligand": "OiPr", "count": 1, "distances_Å": {"Ti–O": 1.805}, "bond_order": 0.92, "relaxed_force_constant_N_per_m": 329, "ligand's_intrinsic_charge_e": -0.41}], "angles_degrees": {"N–Ti–N": [106, 107, 109], "N–Ti–O": [111, 113]}, "centre's_charge_e": {"intrinsic": 1.35, "Bader": 2.16}, "dipole_moment_D": 0.48, "highest_filled_level_eV": -5.86, "orbital_gap_eV": 5.51, "zero_point_energy_kJ_per_mol": 899.6, "entropy_at_298_K_J_per_mol_K": 639, "strongest_harmonic_infrared_bands_[cm⁻¹,km/mol]": [[602, 196], [995, 409], [1210, 349], [1218, 180], [2967, 699]], "atoms_Å": "Ti 0.000 0.000 0.000; C -2.242 -1.241 1.352; N -0.960 -0.604 1.523; C -0.583 -0.479 2.904; H -2.509 -1.300 0.294; H -3.041 -0.689 1.867; H -2.240 -2.265 1.754; H -0.490 -1.463 3.388; H -1.329 0.091 3.478; H 0.377 0.030 2.994; C 1.388 -2.663 0.000; N 1.055 -1.429 -0.658; C 1.558 -1.363 -2.006; H 0.994 -3.532 -0.547; H 0.974 -2.681 1.008; H 2.477 -2.797 0.076; H 2.656 -1.429 -2.030; H 1.167 -2.182 -2.627; H 1.274 -0.422 -2.483; C 2.664 1.334 0.577; N 1.228 1.311 0.606; C 0.660 2.525 1.136; H 3.044 2.161 -0.042; H 3.084 1.468 1.585; H 3.049 0.399 0.171; H -0.432 2.469 1.157; H 0.937 3.406 0.538; H 0.996 2.711 2.167; C -0.613 2.498 -2.663; C -1.688 1.582 -2.107; C -2.760 2.353 -1.358; O -1.122 0.618 -1.272; H 0.142 1.921 -3.201; H -0.118 3.032 -1.848; H -1.040 3.231 -3.350; H -2.163 1.054 -2.946; H -2.313 2.915 -0.534; H -3.268 3.058 -2.019; H -3.501 1.669 -0.944"}}, {"species": "Ti(NMe2)3", "name": "tris(dimethylamido)titanium", "formula": "C6H18N3Ti", "spin": "doublet", "⟨S²⟩_in_ωB97M-V": 0.754, "starts_relaxed": {"by the learned potential": 32, "by DFT, until clearly higher": 1}, "in_PBE0-D3(BJ)": {"bonds_to_the_centre": [{"ligand": "NMe2", "count": 3, "distances_Å": {"Ti–N": 1.912}, "bond_order": 0.94, "relaxed_force_constant_N_per_m": 294, "ligand's_intrinsic_charge_e": -0.37}], "angles_degrees": {"N–Ti–N": [120]}, "centre's_charge_e": {"intrinsic": 1.12, "Bader": 1.73}, "centre's_intrinsic_spin_population": 1.11, "dipole_moment_D": 0.0, "highest_filled_level_eV": -4.65, "orbital_gap_eV": 4.0, "zero_point_energy_kJ_per_mol": 640.9, "entropy_at_298_K_J_per_mol_K": 517, "strongest_harmonic_infrared_bands_[cm⁻¹,km/mol]": [[599, 210], [991, 456], [1292, 172], [2966, 762], [3002, 274]], "atoms_Å": "Ti 0.000 0.000 0.000; C 2.470 1.646 0.042; N 1.031 1.610 0.056; C 0.455 2.928 0.118; H 2.889 0.636 0.031; H 2.859 2.181 -0.837; H 2.869 2.151 0.934; H 0.750 3.463 1.033; H -0.637 2.882 0.096; H 0.770 3.545 -0.736; C -2.789 -0.985 0.243; N -1.807 -0.005 0.630; C -2.342 0.972 1.542; H -2.372 -1.697 -0.473; H -3.659 -0.514 -0.237; H -3.162 -1.555 1.107; H -2.731 0.500 2.455; H -1.574 1.685 1.849; H -3.170 1.542 1.092; C 1.922 -1.640 -1.560; N 0.781 -1.607 -0.683; C 0.298 -2.927 -0.370; H 1.687 -2.147 -2.507; H 2.773 -2.170 -1.108; H 2.254 -0.629 -1.811; H -0.545 -2.882 0.324; H -0.036 -3.466 -1.269; H 1.077 -3.539 0.106"}}, {"species": "OiPr", "name": "isopropoxyl radical", "formula": "C3H7O", "smiles": "CC(C)[O]", "spin": "doublet", "⟨S²⟩_in_ωB97M-V": 0.754}], "notes_on_the_results": {"doubts": ["ωB97M-V's reaction energy is 37 kJ/mol below CCSD(T)'s 479 (both electronic), so the main value is unsure."]}, "run_times": ["search over shapes, conformers and spins, with the learned potential OrbMol-v2, 3 runs (11 to 39 atoms): 14 to 570 s each on 4 vCPUs (AMD EPYC).", "PBE0-D3(BJ) relaxations and vibrations, in the DFT code, 2 runs (28 to 39 atoms): 239 to 714 s each on 16 vCPUs (AMD EPYC).", "single points in four functionals, with PBE0's charges and bond orders, in the DFT code, 2 runs (28 to 39 atoms): 211 to 408 s each on 16 vCPUs (AMD EPYC).", "PBE0-D3(BJ) relaxations and vibrations, in the DFT code (11 atoms): 35 s on 4 vCPUs (AMD EPYC).", "single points in four functionals, with PBE0's charges and bond orders, in the DFT code (11 atoms): 49 s on 4 vCPUs (AMD EPYC).", "CCSD(T) in a triple-zeta basis, and MP2 in a quadruple-zeta one, in the DFT code, 2 runs (28 to 39 atoms): 105 to 116 s each on one H200.", "CCSD(T) in a triple-zeta basis, and MP2 in a quadruple-zeta one, in the DFT code (11 atoms): 95 s on 8 vCPUs (AMD EPYC).", "PBE0-D3(BJ) single points of the two unrelaxed fragments, in the DFT code (28 atoms): 19 s on 16 vCPUs (AMD EPYC)."]}